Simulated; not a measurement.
{"formula": "Ba2TmSbO6", "space_group": "Fm-3m", "property": "effective masses", "method": {"name": "r²SCAN without spin–orbit coupling or phonons, as the bare bands' conductivity masses, averaged over each edge's carriers at 300 K", "program": "Our DFT code and BoltzTraP2 26.3.1", "known_error": "We have no test with 4f electrons in the core, and in our tests against HSE06 with spin–orbit coupling, r²SCAN's mean masses were 8% off for the electrons of 12 semiconductors and 13% off for the holes of nine, which were mostly too light."}, "notes": ["The distance to the next band is the least at one k-point, among the states within 0.1 eV of the edge.", "Real 4f levels, which are left out, can lie within the gap, and then take the place of a band edge.", "The remaining notes are on the crystal's structure and ground state.", "Tm is calculated as trivalent, with its 4f electrons held in the core, so their moment and levels are left out. Its PAW file is pslibrary's, regenerated with an added f projector that was set by agreement with VASP.", "Tm's empty 4f level may really lie below the conduction band, and narrow the gap.", "The gap in r²SCAN is usually too narrow, unless a real 4f level lies inside it.", "The ground state's values with spin–orbit coupling are our DFT code's without it, plus the changes that VASP finds in r²SCAN, since our DFT code can't add it with our PAW files that hold 4f electrons in the core."], "structure": {"cell": {"a": 8.371}, "sites": [["Ba", "8c", 0.25, 0.25, 0.25], ["Tm", "4a", 0, 0, 0], ["Sb", "4b", 0.5, 0.5, 0.5], ["O", "24e", 0.2619, 0, 0]], "relaxed_in": "r²SCAN", "starting_structure": "a calculated one from the Open Quantum Materials Database"}, "values": {"electron_mass_mₑ": 0.4, "electron_density_of_states_mass_mₑ": 0.4, "effective_density_of_conduction_states_at_300_K_per_cm3": 6.2e+18, "conduction_bottom_at": "Γ", "distance_to_the_next_conduction_band_eV": 0.77, "hole_mass_mₑ": 2.2, "hole_density_of_states_mass_mₑ": 7.1, "effective_density_of_valence_states_at_300_K_per_cm3": 4.7e+20, "valence_top_at": "Γ", "distance_to_the_next_valence_band_eV": 0.0}, "ground_state": {"method": "r²SCAN", "program": "our DFT code", "energy_above_hull_meV_per_atom": 0, "magnetic_order_without_4f_moments": "none"}, "notes_on_the_results": {"notes": ["Three bands meet at the valence top, to within 5 meV."]}, "run_times": {"this_property": ["Our DFT code, r²SCAN single point with band energies, 4 runs (10 atoms, 4×4×4 k-mesh): from 9 s (bands at 20 k-points) to 28 s (bands at 108 k-points) on 4 vCPUs (Intel Xeon), summing to 62 s.", "Our DFT code, r²SCAN single point with band energies, 2 runs (10 atoms, 4×4×4 k-mesh, bands at 320 k-points): 8 to 11 s each on 16 vCPUs (Intel Xeon).", "BoltzTraP2, band interpolation and Boltzmann transport (10 atoms, 4 bands, 256 irreducible k-points): 10 s on 4 vCPUs (AMD EPYC).", "Together these used 9.9 vCPU-minutes."]}}